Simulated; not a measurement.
{"formula": "Cd3ZnTe4", "space_group": "P-43m", "property": "phonon spectrum", "method": {"name": "harmonic phonons by finite displacements in r²SCAN+rVV10", "program": "The DFT code for the forces and phonopy 4.13 for the interpolation, with our own scripts for the force constants and sums", "known_error": "In our tests of r²SCAN on insulators without moments, the highest optical frequency at Γ, without any longitudinal shift, was typically 1.3% from the measured one (91 crystals) and the entropy at 298 K 1.2% (62), with nine in ten within about 6 and 4%, but one soft polar mode was 30% too low."}, "notes": ["The force constants are from frozen waves at 4 distinct wavevectors, on a superlattice that is at least 12 Å across.", "The LO–TO splitting is from Born charges and ε∞ found by perturbation theory with r²SCAN.", "The optical frequencies at Γ are without the shift of the longitudinal modes.", "The sums over the modes are given whether or not the crystal survives to each temperature, and leave out anharmonicity and thermal expansion.", "An instability between the calculated wavevectors could be missed, as could a weak one to a uniform strain.", "The Debye temperature is that of a Debye spectrum with the same mean frequency, and can lie far from the usual one, which rests on the sound waves.", "The dispersion's lines are in the reciprocal axes of the conventional cell, and run from Γ up to the wave that doubles the primitive cell. A point with * is interpolated, which is least sure for the lowest branches, and can make a real mode imaginary. At ζ = 0 the longitudinal modes have their shift for that direction.", "The values leave out spin–orbit coupling.", "The remaining notes are on the crystal's structure and ground state.", "The gap in r²SCAN+rVV10 is typically 20 to 30% too narrow, by our tests.", "With spin–orbit coupling a gap in r²SCAN+rVV10 is usually too narrow, so it needn't be nearer the real one than the gap without."], "structure": {"cell": {"a": 6.406}, "sites": [["Cd", "3c", 0, 0.5, 0.5], ["Zn", "1a", 0, 0, 0], ["Te", "4e", 0.2393, 0.2393, 0.2393]], "relaxed_in": "r²SCAN+rVV10", "starting_structure": "an ordered model of a disordered alloy, made by putting other elements into a structure from the Materials Project or the Crystallography Open Database and relaxing it with the learned potential PET-OMat"}, "values": {"has_imaginary_modes": false, "highest_frequency_cm-1": 182, "optical_frequencies_at_gamma_cm-1": [34, 34, 34, 41, 41, 41, 133, 134, 134, 138, 138, 138, 144, 144, 144, 154, 154, 154, 166, 166, 166], "highest_longitudinal_frequency_at_gamma_cm-1": 182, "frequencies_at_zone_boundary_cm-1": {"R": [28, 28, 28, 29, 29, 33, 33, 33, 107, 117, 117, 117, 143, 143, 148, 149, 149, 149, 151, 151, 151, 167, 167, 167], "X": [33, 33, 37, 37, 46, 50, 56, 56, 77, 81, 124, 126, 127, 127, 145, 145, 153, 153, 155, 162, 163, 164, 164, 180], "M": [34, 35, 36, 36, 50, 53, 53, 55, 92, 99, 99, 103, 139, 140, 147, 147, 149, 150, 155, 161, 161, 164, 164, 176]}, "dispersion_cm-1": {"(ζ, 0, 0)": {"ζ = 0": [0, 0, 0, 34, 34, 34, 41, 41, 41, 133, 134, 134, 138, 138, 139, 144, 144, 153, 154, 154, 154, 166, 166, 182], "ζ = 1/8*": [12, 12, 21, 35, 35, 35, 43, 43, 43, 125, 132, 132, 136, 136, 144, 144, 145, 154, 154, 155, 155, 166, 166, 182], "ζ = 1/4*": [22, 22, 37, 37, 40, 40, 47, 48, 48, 112, 129, 129, 132, 132, 145, 145, 151, 153, 153, 158, 159, 165, 165, 181], "ζ = 3/8*": [30, 30, 38, 38, 44, 49, 53, 53, 61, 96, 125, 127, 129, 129, 145, 145, 153, 153, 154, 161, 162, 164, 164, 181], "ζ = 1/2": [33, 33, 37, 37, 46, 50, 56, 56, 77, 81, 124, 126, 127, 127, 145, 145, 153, 153, 155, 162, 163, 164, 164, 180]}, "(ζ, ζ, 0)": {"ζ = 0": [0, 0, 0, 34, 34, 34, 41, 41, 41, 133, 134, 134, 138, 138, 139, 144, 144, 153, 154, 154, 154, 166, 166, 182], "ζ = 1/8*": [13, 19, 30, 35, 37, 37, 43, 44, 46, 123, 124, 131, 136, 142, 143, 145, 145, 154, 155, 156, 156, 166, 166, 181], "ζ = 1/4*": [23, 35, 38, 42, 42, 45, 50, 51, 59, 108, 111, 123, 134, 143, 144, 146, 147, 153, 157, 158, 159, 165, 166, 177], "ζ = 3/8*": [30, 38, 39, 40, 47, 51, 52, 54, 80, 99, 102, 113, 137, 142, 144, 146, 150, 151, 156, 160, 161, 164, 166, 175], "ζ = 1/2": [34, 35, 36, 36, 50, 53, 53, 55, 92, 99, 99, 103, 139, 140, 147, 147, 149, 150, 155, 161, 161, 164, 164, 176]}, "(ζ, ζ, ζ)": {"ζ = 0": [0, 0, 0, 34, 34, 34, 41, 41, 41, 133, 134, 134, 138, 138, 139, 144, 144, 153, 154, 154, 154, 166, 166, 182], "ζ = 1/8*": [17, 17, 35, 38, 38, 39, 44, 44, 48, 121, 123, 123, 141, 142, 142, 145, 145, 153, 156, 156, 157, 166, 166, 180], "ζ = 1/4*": [27, 27, 36, 40, 40, 48, 48, 53, 75, 107, 112, 112, 143, 143, 143, 145, 145, 151, 158, 158, 159, 165, 165, 175], "ζ = 3/8*": [29, 29, 32, 35, 35, 39, 39, 43, 100, 109, 113, 113, 143, 143, 146, 147, 147, 149, 154, 155, 155, 166, 166, 170], "ζ = 1/2": [28, 28, 28, 29, 29, 33, 33, 33, 107, 117, 117, 117, 143, 143, 148, 149, 149, 149, 151, 151, 151, 167, 167, 167]}}, "density_of_states": {"bin_width_cm-1": 10, "percent_of_modes": [0, 1, 3, 13, 12, 6, 1, 1, 1, 2, 4, 5, 2, 5, 16, 14, 11, 4, 0]}, "mean_frequency_cm-1": 107, "mean_frequency_by_element_cm-1": {"Cd": 96, "Zn": 131, "Te": 110}, "debye_temperature_of_the_mean_frequency_K": 206, "widest_gap_cm-1": 0, "zero_point_energy_meV_per_atom": 20.0, "vibrational_free_energy_meV_per_atom": {"50 K": 18, "100 K": 10, "200 K": -20, "298 K": -63, "600 K": -236, "1000 K": -526}, "vibrational_entropy_J_per_K_mol_atoms": {"50 K": 9.6, "100 K": 21.0, "200 K": 36.3, "298 K": 45.9, "600 K": 63.1, "1000 K": 75.7}, "isochoric_heat_capacity_J_per_K_mol_atoms": {"50 K": 12.6, "100 K": 20.0, "200 K": 23.5, "298 K": 24.3, "600 K": 24.8, "1000 K": 24.9}, "isochoric_specific_heat_at_298_K_J_per_g_K": 0.213, "mean_on_site_force_constant_N_per_m": {"Cd": 79, "Zn": 77, "Te": 110}, "rms_displacement_along_one_axis_at_298_K_Å": {"Cd": 0.148, "Zn": 0.14, "Te": 0.125}, "rms_displacement_along_one_axis_at_0_K_Å": {"Cd": 0.048, "Zn": 0.052, "Te": 0.042}}, "ground_state": {"method": "r²SCAN+rVV10", "program": "dft", "energy_above_hull_meV_per_atom": 8, "magnetic_order": "none"}, "notes_on_the_results": {"notes": ["The zone's boundary is listed only where a wave doubles the cell. The softest mode there has 52% of its kinetic energy on Cd and 48% on Te. Cd moves furthest.", "The spectrum has no gap wider than 6 cm⁻¹."]}, "run_times": {"this_property": ["r²SCAN+rVV10 single point (8 atoms, 128 k-points): 15 s on 4 vCPUs (Intel Xeon).", "r²SCAN+rVV10 single point, 14 runs: from 8 s (8 atoms, 128 k-points) to 27 s (16 atoms, 64 k-points) on 16 vCPUs (AMD EPYC), summing to 4.4 min.", "r²SCAN DFPT permittivity and Born charges with their ground state (8 atoms, 5×5×5 k-mesh, 7×7×7 k-mesh for the density and further k-points of its own for the field's response): 44 s on 16 vCPUs (AMD EPYC).", "phonopy, phonon spectrum and thermal properties from given force constants (8 atoms): 2 s on 4 vCPUs (AMD EPYC).", "phonopy, phonon density of states from given force constants (8 atoms): 2 s on 4 vCPUs (AMD EPYC).", "phonopy, phonon dispersion from given force constants (8 atoms): 2 s on 4 vCPUs (AMD EPYC).", "Together these used 84 vCPU-minutes."]}}